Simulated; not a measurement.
{"formula": "TlPdH2F8", "space_group": "P-1", "property": "magnetic ground state among collinear orders", "method": {"name": "r²SCAN+rVV10", "program": "dft", "known_error": "On insulators without a U in our tests, it told rightly whether a magnet has a net moment or is an antiferromagnet in 124 of 135, missed measured ordered moments by 0.4 μB on average, and gave an order to 9 of 22 that really have none. Its competing phases and elements may have used any of our builds. Put on one zero, their energies agreed within 0.13 meV per atom in nine of ten, but about one magnetic run in fifty ended in another state."}, "notes": ["The moments are spins alone, and a site's is that within a sphere whose radius is about 0.4 of its atom's shortest bond.", "A label such as F4 counts that element's sites, in the structure's order.", "The values with spin–orbit coupling rest on a further run, with no atom moved and the spins started along c. All the others leave it out.", "Without a U, the gap in r²SCAN+rVV10 of a compound with moments on an open d shell can be several times too narrow."], "caution": "Some of these results are doubtful; see the notes after them.", "values": {"magnetic_order": "antiferromagnetic", "kind_of_order_is_decided_in_this_method": true, "net_moment_μB_per_formula_unit": 0.0, "site_moments_μB": {"Pd": [0.56, -0.56], "F4": [0.09, -0.09]}, "with_spin_orbit": {"sizes_of_spin_moments_μB": {"Pd": 0.55}}, "without_it_on_the_same_k_points": {"sizes_of_spin_moments_μB": {"Pd": 0.56}}, "list_of_orders": [{"order": "the ground state's order (spins opposed in all of the Pd–Pd pairs at 3.40 Å, half at 4.83 Å and none at 9.09 Å)", "energy_meV_per_magnetic_atom": -45}, {"order": "spins opposed in all of the Pd–Pd pairs at 3.40 Å, half at 4.83 Å and all at 9.09 Å", "energy_meV_per_magnetic_atom": -45}, {"order": "spins opposed in half of the Pd–Pd pairs at 3.40 Å, 1/4 at 4.83 Å and none at 9.09 Å", "energy_meV_per_magnetic_atom": -21}, {"order": "spins opposed in half of the Pd–Pd pairs at 3.40 Å, 3/4 at 4.83 Å and all at 9.09 Å", "energy_meV_per_magnetic_atom": -21}, {"order": "parallel spins", "energy_meV_per_magnetic_atom": 0}]}, "structure": {"cell": {"a": 3.414, "b": 4.819, "c": 9.066, "alpha": 74.33, "beta": 80.84, "gamma": 69.29}, "sites": [["Tl", "1a", 0, 0, 0], ["Pd", "1g", 0, 0.5, 0.5], ["H", "2i", 0.0145, 0.7375, 0.7426], ["F", "2i", 0.0824, 0.4688, 0.2844], ["F", "2i", 0.0928, 0.9133, 0.7676], ["F", "2i", 0.37, 0.3027, 0.9604], ["F", "2i", 0.4234, 0.7752, 0.4633]], "relaxed_in": "r²SCAN+rVV10", "starting_structure": "a calculated one from the Alexandria database"}, "ground_state": {"method": "r²SCAN+rVV10", "program": "dft", "energy_above_hull_meV_per_atom": 68}, "notes_on_the_results": {"notes": ["By their coarse meshes of k-points, the list's energies can be several meV off.", "Spins are opposed in all of the Pd–Pd pairs at 3.41 Å and in half at 4.82 Å. The spins form alternating (100) layers, 3.2 Å apart.", "This is the lowest state found from 16 collinear starts. The list's distances and energies, per Pd, are from rougher runs with fewer k-points, on the structure relaxed from parallel spins. With the two compared states relaxed and with the full k-points, this state lies 50 meV per Pd below parallel spins. The list leaves out further states, from −19.9 up."]}}